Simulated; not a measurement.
{"formula": "NaGeSbO5", "space_group": "C2/c", "property": "relaxed structure and formation energy", "method": {"name": "r²SCAN", "program": "dft", "known_error": "On oxides and halides in our tests, it missed measured formation enthalpies by 0.07 eV per atom and volumes by 1% on average. Its competing phases and elements may have used any of our builds. Put on one zero, their energies agreed within 0.13 meV per atom in nine of ten, but about one magnetic run in fifty ended in another state."}, "notes": ["A learned potential took the relaxation's first steps, and DFT finished it. No distortion of lower symmetry was looked for, except any that an order of spins or orbitals brings, so the crystal may be unstable against one.", "The values with spin–orbit coupling rest on a further run, with no atom moved. All the others leave it out.", "The hull is built from a list of measured and predicted phases of these elements, in the same method. Most of those were relaxed by a learned potential and then loosely by DFT, which in a few left the potential's cell as it was.", "A label such as O1 counts that element's sites, in the structure's order.", "The gap in r²SCAN is typically 20 to 30% too narrow, by our tests."], "values": {"formation_energy_eV_per_atom": -1.817, "energy_above_hull_meV_per_atom": 0, "cohesive_energy_eV_per_atom": 4.53, "band_gap_eV": 3.03, "gap_is_direct": true, "least_direct_gap_eV": 3.03, "density_g_per_cm3": 5.0, "volume_Å3_per_atom": 12.35, "magnetic_order": "none", "formation_energy_with_spin_orbit_eV_per_atom": -1.812, "band_gap_with_spin_orbit_eV": 3.03, "least_direct_gap_with_spin_orbit_eV": 3.03, "dimensions_of_bonding": 3, "is_polar": false, "nearest_neighbours_Å": {"Ge–O": 1.75, "Sb–O": 1.94, "Na–O": 2.27}, "neighbours": {"Na": "7 O at 2.27 to 2.70 Å", "Ge": "4 O at 1.75 Å [GeO₄ tetrahedron, angles 103 to 113°]", "Sb": "6 O (2 at 1.94 and 4 at 1.99 Å) [SbO₆ octahedron, angles 86 to 94°]", "O1": "2 Sb at 1.94 Å (138° apart) and 1 Na at 2.27 Å", "O2": "1 Ge at 1.75 Å, 1 Sb at 1.99 Å (Ge–O–Sb 125°) and 2 Na at 2.41 and 2.70 Å", "O3": "1 Ge at 1.75 Å, 1 Sb at 1.99 Å (Ge–O–Sb 139°) and 1 Na at 2.46 Å"}, "shortest_distances_of_other_pairs_Å": {"Na–Ge": 3.14, "Ge–Sb": 3.33, "Na–Sb": 3.43, "Sb–Sb": 3.62, "Ge–Ge": 3.95}, "lowest_mixture_of_other_formulas": [{"formula": "NaSbO3", "space_group": "R-3", "share_of_atoms": 0.625, "formation_energy_eV_per_atom": -1.789, "structure_is_from": "the Materials Project"}, {"formula": "GeO2", "space_group": "P4_2/mnm", "share_of_atoms": 0.375, "formation_energy_eV_per_atom": -1.818, "structure_is_from": "the Materials Project"}], "energy_above_that_mixture_meV_per_atom": -18}, "measured": ["Measured at an unlisted temperature: a = 6.712 Å, b = 8.881 Å, c = 7.211 Å and β = 114.65° (Kristallografiya 37, 1424, 1992; COD 1534480). The relaxed volume is 1.1% larger. In the measured cell, the relaxed fractional coordinates put every atom within 0.02 Å of its measured place.", "Measured: volume 12.21 Å³/atom (diffraction).", "Measured: volume 12.40 Å³/atom (diffraction)."], "structure": {"cell": {"a": 6.742, "b": 8.904, "c": 7.248, "beta": 114.75}, "sites": [["Na", "4e", 0, 0.3331, 0.25], ["Ge", "4e", 0, 0.686, 0.25], ["Sb", "4a", 0, 0, 0], ["O", "4e", 0, 0.0785, 0.25], ["O", "8f", 0.1097, 0.2023, 0.6161], ["O", "8f", 0.192, 0.4368, 0.9213]], "relaxed_in": "r²SCAN", "before_relaxation": {"source": "a measured one from the Crystallography Open Database", "space_group": "C2/c", "cell": {"a": 6.712, "b": 8.881, "c": 7.211, "beta": 114.65}, "sites": [["Na", "4e", 0, 0.3322, 0.25], ["Ge", "4e", 0, 0.6863, 0.25], ["Sb", "4a", 0, 0, 0], ["O", "4e", 0, 0.0771, 0.25], ["O", "8f", 0.109, 0.2018, 0.6155], ["O", "8f", 0.1931, 0.4357, 0.922]]}}, "notes_on_the_results": {"notes": ["Through its 7 O, Na shares edges with 2 Na, 1 Ge and 4 Sb, and corners with 4 Ge. Through its 4 O, Ge shares an edge with 1 Na, and corners with 4 Na and 4 Sb. Through its 6 O, Sb shares edges with 4 Na, and corners with 4 Ge and 2 Sb (Sb–O–Sb 138°).", "The formation energy is relative to bcc Na, diamond Ge, rhombohedral Sb and O₂ molecules.", "Learned potentials relaxed some other structures of this formula and put them higher, and DFT didn't calculate them, so one may still be lower. The nearest is in space group Pna2_1, and is estimated to lie about 40 meV per atom higher.", "The relaxed crystal is itself among the listed phases, one from the Materials Project, and the Materials Project or the COD lists a sample in its space group.", "No moments survive from a start with parallel spins.", "The band gap is direct, at Γ."]}, "run_times": {"relaxation_and_ground_state": ["r²SCAN single point, 2 runs (16 atoms): 8 s (36 k-points) and 15 s (48 k-points, spin-polarised) on 4 vCPUs (AMD EPYC).", "r²SCAN single point (16 atoms, 245 k-points): 6 s on 16 vCPUs (AMD EPYC).", "r²SCAN relaxation (16 atoms, 48 k-points, 5 steps): 8 s on 16 vCPUs (AMD EPYC).", "r²SCAN single point with band energies (16 atoms, 48 k-points, bands at 107 k-points): 7 s on 16 vCPUs (AMD EPYC).", "r²SCAN single point with band energies (16 atoms, 48 k-points, bands at 5 k-points): 14 s on 4 vCPUs (AMD EPYC).", "r²SCAN+SOC single point with band energies (16 atoms, 36 k-points, bands at 11 k-points): 11 s on 16 vCPUs (AMD EPYC).", "Together these used 11 vCPU-minutes."]}}